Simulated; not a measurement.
{"property": "adsorption energy", "adsorbate": "N2H4", "adsorbate_name": "hydrazine", "adsorbate_formula": "H4N2", "surface": "bare Cu₂O(111)", "series": ["Adsorption of N2H4 on bare oxides, changing the oxide"], "definition": "The energy of the slab with one adsorbate, less those of the relaxed clean slab and the free adsorbate, so that a negative one means binding. It has no zero-point, thermal or spin–orbit term.", "method": "Plane-wave PAW DFT, with a dipole correction and Gaussian smearing of 0.01 eV, extrapolated to none. r²SCAN+rVV10 relaxed the slabs at a cutoff of 570 eV with the Γ point. rev-vdW-DF2, RPBE-D3, HSE06-D3 and ωB97M-V are self-consistent single points on those structures, at 510 eV (570 for ωB97M-V). D3 is the dftd3 library's, with zero damping for RPBE and Becke–Johnson damping for HSE06. The free adsorbate is in a box, at Γ. The DFT code's cutoffs are the middle of a smooth edge, and its single points have its search for lower electronic states. The slab's runs have no spin, and that with the adsorbate was tested for a magnetic state.", "slab": "The slab was cut from the bulk crystal, with 4 trilayers, of which the lowest 2 are held. Its back is bare and relaxed. Its cell has 32 O and 64 Cu, and one adsorbate on one side, which is 0.81 per nm².", "search": "The learned potential PET-MAD with D3 proposed poses from 80 starts and 48 further moves. DFT took a few steps in 10 trials, and went on to relax 4. The search was for the whole molecule, and didn't look for its reactions, whose products may lie much lower. Starts were put in contact, so a barrier may lie between the gas and a structure here.", "known_errors": "Against 25 measured energies of small molecules on bare MgO, TiO₂ and ZnO, r²SCAN+rVV10 passed our check. It missed them by 0.12 eV on average (20% of their mean), always binding too strongly, and changes between like cases by 0.08 eV (23%). The other methods' errors in the energies were 9% in rev-vdW-DF2, 17% in RPBE-D3, 24% in HSE06-D3 and 19% in ωB97M-V. In 76 adsorptions of molecules on silicon and, less often, its oxide and nitride, mostly weak ones, the mean differences from our values corrected to CCSD(T) were 8% (0.05 eV) for r²SCAN+rVV10, 10% for rev-vdW-DF2, 12% for ωB97M-V, 15% for RPBE-D3 and 17% for HSE06-D3. In 70 random cases, two searches that were at least as thorough as this one differed by over 0.05 eV in five (by up to 1.2 eV, or about 50%), and in a sixth only one of them found a minimum with the molecule whole. So a lower structure is missed in a few per cent or more. In 25 cases, 1.3 to 2 times the area moved the energy by 0.02 eV on average (1%), and 0.19 at most. In 27 cases on nine crystalline faces, a slab half as thick again moved it by 0.01 eV on average (1%) and 0.08 at most, but on rutile TiO₂(110) the thickness moved it by up to 0.3 eV (12%).", "notes": ["This is the stoichiometric face, whose singly bonded Cu have sunk sideways, 1.6 Å from their sites, and move easily. A face without them may be more stable, and wasn't tried.", "Relaxed again without the adsorbate, the slab ended 0.12 eV below its first form in r²SCAN+rVV10, and the energies count from that lower one. The search was then made again on the lowered slab, and its counts are of that second one."], "adsorption_energy_eV": {"r²SCAN+rVV10": -1.78, "rev-vdW-DF2": -1.64, "RPBE-D3": -1.8, "HSE06-D3": -1.81, "ωB97M-V": -1.89}, "agreement": "The 5 functionals agree on the sign. They span 0.25 eV, or 14% of r²SCAN+rVV10's value.", "log10_of_the_desorption_rate_per_s": {"about": "Only an estimate, which takes the binding energy for the barrier. Its prefactor of 1e15 per second is assumed, and could be off by two or three powers of ten. Each 0.1 eV of error in the energy is about another, and r²SCAN+rVV10 mostly binds too strongly, so the true rate is probably higher, and may lie outside the range. A reaction may come first.", "150 °C": {"r²SCAN+rVV10": -6, "range_over_the_functionals": [-8, -5]}, "300 °C": {"r²SCAN+rVV10": -1, "range_over_the_functionals": [-2, 1]}}, "in_r²SCAN+rVV10": {"geometry": {"about": "A bond here is a distance within 0.4 Å of the sum of two covalent radii, or 0.3 Å with H.", "binding": "1 of its N is bonded to 1 Cu of the surface. It donates 1 hydrogen bond.", "bonds_to_the_surface": {"adsorbate N (which had bonds to 2 H and 1 N) to surface Cu (which had bonds to 1 O)": {"ang": [1.91], "bond_index_ICOBI": [0.39]}}, "hydrogen_bonds_ang": [{"adsorbate N–H···O": 2.11}], "height_of_its_lowest_N_over_the_outermost_O_ang": 1.3, "its_most_changed_bonds_free_and_adsorbed_ang": {"N–N": [[1.434, 1.47]], "N–H": [[1.011, 1.023], [1.011, 1.018], [1.015, 1.021], [1.015, 1.019]]}, "angles_free_and_adsorbed_deg": {"at its bonded N": [[107.2, 107.5, 111.8], [105.4, 105.5, 106.2]]}, "largest_move_in_the_slab_but_for_H_ang": {"Cu": 0.92}, "shortest_distance_to_its_periodic_images_ang": 9.25}, "parts_of_the_energy_eV": {"straining_the_slab": 0.42, "straining_the_adsorbate": 0.12, "joining_the_two_in_those_shapes": -2.32}, "rVV10's_term_within_the_whole_eV": -0.21, "bader_charges_e": {"net_on_the_adsorbate's_atoms": 0.16, "at_its_closest_bonds_before_and_after": {"adsorbate N (which had bonds to 2 H and 1 N)": [-0.69, -0.76], "surface Cu (which had bonds to 1 O)": [0.33, 0.52]}}, "dipole_of_the_free_adsorbate_debye": 1.91, "shift_of_the_vacuum_level_on_adsorption_eV": -0.37, "vibrations": {"about": "Harmonic and unscaled. The slab is fixed but for atoms bonded to the adsorbate (unless 6.5 or more times as heavy as their partner), so some modes are partly the slab's. The zero-point change is with all of it fixed. The adsorbed list has only modes with over 12% of their kinetic energy on the adsorbate. Modes against the surface are rough, and those under 100 cm⁻¹ aren't listed.", "free_per_cm": [3555, 3549, 3451, 3439, 1686, 1671, 1332, 1302, 1119, 990, 799, 427], "adsorbed_per_cm": [3484, 3467, 3400, 3362, 1686, 1622, 1473, 1273, 1178, 1129, 923, 611, 500, 290, 258, 188, 120, 111], "change_of_zero_point_energy_on_adsorption_eV": 0.09}, "structure": {"about": "In Å, from the slab's nearest atom, with z along the outward normal.", "cell_ang": [[11.965, 0.0, 0.0], [-5.982, 10.362, 0.0], [0.0, 0.0, 26.0]], "adsorbate": ["N 0.59 -1.09 2.65", "N -0.27 -0.18 1.88", "H 0.25 -2.03 2.42", "H 1.50 -1.05 2.19", "H -0.22 0.71 2.37", "H -1.23 -0.51 2.02"], "nearest_atoms_of_the_slab": ["Cu 0.00 0.00 0.00", "O 2.87 -1.16 0.59", "O -2.76 -1.84 0.48", "Cu 1.69 -2.30 -0.21", "Cu -2.77 -0.16 -0.22", "Cu 2.86 0.53 -0.02", "Cu -1.29 -2.66 -0.19", "O 0.32 -3.53 -0.46", "Cu -1.51 2.85 -0.07", "O -0.25 3.95 0.61", "O -2.87 1.67 -0.46", "O 0.26 0.24 -1.81", "Cu 4.39 -1.89 -0.09", "Cu 1.26 3.24 -0.09"]}}, "orbital_levels_from_the_vacuum_eV": {"about": "A thin slab's edges differ from a thick crystal's, and may be those of either face. An empty level within 1.2 eV of the vacuum is left out.", "r²SCAN+rVV10": {"free_adsorbate": {"highest_filled": -6.03}, "clean_slab_on_the_mesh": {"highest_filled": -5.03, "lowest_empty": -4.17}, "with_the_adsorbate_on_the_mesh": {"highest_filled": -4.66, "lowest_empty": -3.75, "shares_of_those_on_the_adsorbate": [0.0, 0.0]}}, "HSE06": {"free_adsorbate": {"highest_filled": -6.9}, "clean_slab_on_the_mesh": {"highest_filled": -5.62, "lowest_empty": -3.61}, "with_the_adsorbate_on_the_mesh": {"highest_filled": -5.29, "lowest_empty": -3.23, "shares_of_those_on_the_adsorbate": [0.0, 0.01]}}}, "runs_below": "They are those on the slab with its adsorbate, and any that ran out of memory. The references' had like inputs, and are left out with their warnings. The first steps were stopped after six on purpose, which the DFT code can call a failure.", "run_times": ["search for poses with the learned potential PET-MAD-S 1.6.0 and D3, 2 runs (102 atoms): 1,120 to 1,373 s each on 16 vCPUs (AMD EPYC).", "r²SCAN+rVV10 first steps from several poses in the DFT code, 6 runs (102 atoms): 248 to 951 s each on 8 vCPUs (AMD EPYC, Intel Xeon).", "r²SCAN+rVV10 relaxation, 7 runs (102 atoms): 35 to 208 s each on 8 vCPUs (AMD EPYC, Intel Xeon).", "r²SCAN+rVV10 forces at displaced structures, for vibrations, in the DFT code, 2 runs (102 atoms): 1,282 to 1,878 s each on 8 vCPUs (AMD EPYC, Intel Xeon).", "r²SCAN+rVV10 single point, 4 runs (102 atoms): 257 to 548 s each on 8 vCPUs (AMD EPYC, Intel Xeon).", "rev-vdW-DF2 and RPBE single points (102 atoms): 79 s on 8 vCPUs (Intel Xeon).", "HSE06 single point (102 atoms): 610 s on 8 vCPUs (AMD EPYC).", "ωB97M-V single point (102 atoms): 5,202 s on 8 vCPUs (Intel Xeon)."]}